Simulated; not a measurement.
{"formula": "Ag2AuF8", "space_group": "C2/m", "property": "relaxed structure and formation energy", "method": {"name": "r²SCAN", "program": "our DFT code", "known_error": "On oxides and halides in our tests, it missed measured formation enthalpies by 0.07 eV per atom and volumes by 1% on average. Its competing phases and elements may have used any of our builds. Put on one zero, their energies agreed within 0.13 meV per atom in nine of ten, but about one magnetic run in fifty ended in another state."}, "notes": ["A learned potential took the relaxation's first steps, and DFT finished it. No distortion of lower symmetry was looked for, except any that an order of spins or orbitals brings, so the crystal may be unstable against one.", "The values with spin–orbit coupling rest on a further run, with no atom moved. All the others leave it out. In our tests on six compounds, our DFT code and VASP differed by 0.01 eV per atom on average in the coupling's effect on the formation energy.", "The hull is built from a list of measured and predicted phases of these elements, in the same method. Most of those were relaxed by a learned potential and then loosely by DFT, which in a few left the potential's cell as it was.", "In our tests the cohesive energies of 22 transition metals missed by 0.4 eV per atom on average, and a compound carries its elements' errors in proportion.", "The states at the Fermi level are averaged over about 0.1 eV.", "A label such as F1 counts that element's sites, in the structure's order.", "The formation energy is relative to fcc Ag, fcc Au and F₂ molecules.", "Our list of phases has no other structure of this formula, so none was compared."], "caution": "Some of these results are doubtful; see the notes after them.", "values": {"formation_energy_eV_per_atom": -1.191, "energy_above_hull_meV_per_atom": 44, "cohesive_energy_eV_per_atom": 2.66, "band_gap_eV": 0.0, "states_at_fermi_level_per_eV_per_atom": 0.2, "unenhanced_sommerfeld_coefficient_mJ_per_K2_per_mol_of_atoms": 0.46, "density_g_per_cm3": 5.87, "volume_Å3_per_atom": 14.52, "magnetic_order": "none", "list_of_orders": [{"order": "parallel spins", "energy_meV_per_magnetic_atom": -2.1}, {"order": "no moments", "energy_meV_per_magnetic_atom": 0}], "formation_energy_with_spin_orbit_eV_per_atom": -1.214, "band_gap_with_spin_orbit_eV": 0.0, "states_at_fermi_level_with_spin_orbit_per_eV_per_atom": 0.2, "dimensions_of_bonding": 3, "is_polar": false, "nearest_neighbours_Å": {"Au–F": 1.95, "Ag–F": 2.14}, "neighbours": {"Ag": "6 F at 2.14 to 2.32 Å [AgF₆ octahedron, angles 81 to 101°]", "Au": "6 F (4 at 1.95 and 2 at 1.98 Å) [AuF₆ octahedron, angles 85 to 95°]", "F1": "1 Au at 1.98 Å and 1 Ag at 2.16 Å (Au–F–Ag 152°)", "F2": "3 Ag (1 at 2.14, 1 at 2.17 and 1 at 2.32 Å)", "F3": "1 Au at 1.95 Å and 1 Ag at 2.31 Å (Au–F–Ag 144°)"}, "shortest_distances_of_other_pairs_Å": {"Ag–Ag": 3.28}, "lowest_mixture_of_other_formulas": [{"formula": "AgAu2F8", "space_group": "P2_1/c", "share_of_atoms": 0.429, "formation_energy_eV_per_atom": -1.242, "structure_is_from": "the Materials Project"}, {"formula": "Ag2F5", "space_group": "P-1", "share_of_atoms": 0.364, "formation_energy_eV_per_atom": -1.251, "structure_is_from": "the Materials Project"}, {"formula": "Ag3AuF12", "space_group": "P-1", "share_of_atoms": 0.208, "formation_energy_eV_per_atom": -1.192, "structure_is_by_analogy": true}], "energy_above_that_mixture_meV_per_atom": 44}, "structure": {"cell": {"a": 10.054, "b": 7.391, "c": 4.304, "beta": 93.22}, "sites": [["Ag", "4i", 0.3761, 0, 0.7346], ["Au", "2a", 0, 0, 0], ["F", "4i", 0.1625, 0, 0.7623], ["F", "4i", 0.3927, 0, 0.2402], ["F", "8j", 0.0882, 0.1919, 0.2431]], "relaxed_in": "r²SCAN", "before_relaxation": {"source": "a calculated one from the Alexandria database", "space_group": "C2/m", "cell": {"a": 10.231, "b": 7.507, "c": 4.402, "beta": 92.02}, "sites": [["Ag", "4i", 0.3762, 0, 0.743], ["Au", "2a", 0, 0, 0], ["F", "4i", 0.1653, 0, 0.7571], ["F", "4i", 0.3977, 0, 0.2485], ["F", "8j", 0.0896, 0.1926, 0.2388]]}}, "notes_on_the_results": {"notes": ["Through its 6 F, Ag shares edges with 2 Ag, and corners with 2 Ag (Ag–F–Ag 171°) and 3 Au. Through its 6 F, Au shares corners with 6 Ag.", "This is the lowest state found from eight collinear starts. The list's distances and energies, per Ag, are from rougher runs with fewer k-points, on the structure relaxed from parallel spins. With the two compared states relaxed and with the full k-points, the lowest of them loses its moments.", "Its Fermi level lies about 0.4 eV below a gap of about 0.3 eV, with 1 hole between them for every 11 atoms.", "By the formula's charges, there are holes on its Ag or its anions, which r²SCAN may spread too far. So the real crystal may have moments or a gap, as most other salts with such holes do in our calculations."]}, "run_times": {"relaxation_and_ground_state": ["The learned potential PET-MAD, first guess at the structure, which DFT may not use (11 atoms): 16 s on 4 vCPUs (AMD EPYC).", "Our DFT code, r²SCAN single point, 4 runs (11 atoms): from 10 s (192 k-points, light settings) to 17 s (54 k-points, spin-polarised) on 4 vCPUs (AMD EPYC), summing to 53 s.", "Our DFT code, r²SCAN single point, 17 runs: from 8 s (11 atoms, 192 k-points, spin-polarised, light settings) to 24 s (11 atoms, 576 k-points, spin-polarised) on 16 vCPUs (AMD EPYC), summing to 4.3 min.", "Our DFT code, r²SCAN relaxation (11 atoms, 240 k-points, 9 steps): 17 s on 16 vCPUs (AMD EPYC).", "Our DFT code, r²SCAN single point with band energies (11 atoms, 288 k-points, bands at 393 k-points): 16 s on 16 vCPUs (AMD EPYC).", "Our DFT code, r²SCAN single point with density of states (11 atoms, 128 k-points, 1,024-point k-mesh for the density of states): 8 s on 16 vCPUs (AMD EPYC).", "Our DFT code, r²SCAN+SOC single point with density of states (11 atoms, 128 k-points, 1,024-point k-mesh for the density of states): 40 s on 16 vCPUs (AMD EPYC).", "Together these used 96 vCPU-minutes."]}}